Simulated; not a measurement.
{"property": "adsorption energy", "adsorbate": "WCl5", "adsorbate_name": "tungsten pentachloride", "adsorbate_formula": "Cl5W", "surface": "Ru(0001), with a quarter layer of O in hcp hollows (2×2)", "series": ["Adsorption of compounds of W on Ru(0001), with a quarter layer of O in hcp hollows (2×2), changing the ligands", "Adsorption of the compounds MCl5 on Ru(0001), with a quarter layer of O in hcp hollows (2×2), changing the central atom M", "Adsorption of WCl5 on metals with adsorbed O, changing the metal, with its usual cover of O", "Adsorption of WCl5 on the metals, nitrides and oxides that meet in selective deposition, changing the surface", "Adsorption of WCl5 on Ru(0001), changing how the surface is ended"], "definition": "The energy of the slab with one adsorbate, less those of the relaxed clean slab and the free adsorbate, so that a negative one means binding. It has no zero-point, thermal or spin–orbit term.", "method": "Plane-wave PAW DFT, with a dipole correction and Gaussian smearing of 0.2 eV, extrapolated to none. r²SCAN+rVV10 relaxed the slabs at a cutoff of 570 eV with a shifted 2×2 mesh, and their energies are single points with a shifted 3×3 mesh. rev-vdW-DF2 and vdW-DF2 each relaxed the lowest structure and its references again, with no search of its own (so a looser form may be lower in it) and with the slab scaled to its own lattice, at 510 eV (570 for vdW-DF2). The free adsorbate is in a box, at Γ with 0.01 eV of smearing. The DFT code's cutoffs are the middle of a smooth edge, and its single points have its search for lower electronic states. Its runs with the adsorbate are spin-polarised, with a free moment.", "slab": "The slab was cut from the bulk crystal, with 4 atomic layers. The lowest 2 are held at the bulk's places. Its cell has 64 Ru and 4 O, and one adsorbate on one side, which is 0.99 per nm².", "search": "The learned potential PET-MAD with D3 and another learned potential proposed poses from 208 starts and 48 further moves. DFT took a few steps in 10 trials, and went on to relax 5. The search was for the whole molecule, and didn't look for its reactions, whose products may lie much lower. Starts were put in contact, so a barrier may lie between the gas and a structure here.", "known_errors": "This sort of face wasn't checked against measurements. On others r²SCAN+rVV10 mostly bound small adsorbates too strongly, with mean errors of 23% for atoms, radicals and CO on bare metals, 31% for other molecules there and 41% on bare conducting compounds. Against the RPA on its own structures, on Cu, Ru, Mo and TiN, r²SCAN+rVV10 bound molecules more strongly by 0.42 eV on average (44%, in 38 cases), and atoms and radicals by 0.45 eV (12%, in 17). rev-vdW-DF2 did so by 21% and 13%. In 70 random cases, two searches that were at least as thorough as this one differed by over 0.05 eV in five (by up to 1.2 eV, or about 50%), and in a sixth only one of them found a minimum with the molecule whole. So a lower structure is missed in a few per cent or more. In 25 cases, 1.3 to 2 times the area moved the energy by 0.02 eV on average (1%), and 0.19 at most. On ten metallic faces two more held layers moved CO's and O's energies by 0.06 eV on average (2%), and by 0.13 at most.", "adsorption_energy_eV": {"r²SCAN+rVV10": -3.75, "rev-vdW-DF2": -3.39, "vdW-DF2": -2.21}, "agreement": "The 3 functionals agree on the sign. They span 1.54 eV, or 41% of r²SCAN+rVV10's value.", "log10_of_the_desorption_rate_per_s": {"about": "Only an estimate, which takes the binding energy for the barrier. Its prefactor of 1e16 per second is assumed, and could be off by two or three powers of ten. Each 0.1 eV of error in the energy is about another, and r²SCAN+rVV10 mostly binds too strongly, so the true rate is probably higher, and may lie outside the range. A reaction may come first.", "150 °C": {"r²SCAN+rVV10": -29, "range_over_the_functionals": [-29, -10]}, "300 °C": {"r²SCAN+rVV10": -17, "range_over_the_functionals": [-17, -3]}}, "in_r²SCAN+rVV10": {"geometry": {"about": "A bond here is a distance within 0.4 Å of the sum of two covalent radii, or 0.3 Å with H.", "binding": "Its W is bonded to 1 O of the surface; 2 of its Cl are each bonded to 1 Ru of the surface; 1 of its Cl is bonded to 2 Ru of the surface.", "bonds_to_the_surface": {"adsorbate W (which had bonds to 5 Cl) to surface O (which had bonds to 3 Ru)": {"ang": [2.01], "bond_index_ICOBI": [0.56]}, "adsorbate Cl (which had bonds to 1 W) to surface Ru": {"ang": [2.46, 2.46], "bond_index_ICOBI": [0.31, 0.31]}, "adsorbate Cl (which had bonds to 1 W) to surface Ru (which had 1 O among its neighbours)": {"ang": [2.46, 2.46], "bond_index_ICOBI": [0.27, 0.26]}}, "height_of_its_lowest_Cl_over_the_outermost_O_ang": 0.97, "its_most_changed_bonds_free_and_adsorbed_ang": {"W–Cl": [[2.237, 2.553], [2.225, 2.431], [2.309, 2.431], [2.234, 2.318]]}, "largest_move_in_the_slab_but_for_H_ang": {"O": 0.1}, "shortest_distance_to_its_periodic_images_ang": 5.96}, "parts_of_the_energy_eV": {"straining_the_slab": 0.27, "straining_the_adsorbate": 2.03, "between_its_periodic_images_without_the_slab": -0.01, "joining_the_two_in_those_shapes": -6.04}, "rVV10's_term_within_the_whole_eV": -0.94, "bader_charges_e": {"net_on_the_adsorbate's_atoms": -0.39, "at_its_closest_bonds_before_and_after": {"adsorbate W (which had bonds to 5 Cl)": [2.25, 2.07], "surface O (which had bonds to 3 Ru)": [-0.93, -1.04], "surface Ru": [-0.01, 0.12], "adsorbate Cl (which had bonds to 1 W)": [-0.42, -0.51]}}, "dipole_of_the_free_adsorbate_debye": 0.58, "work_function_clean_and_covered_eV": [5.29, 5.94], "d_band_centre_of_the_clean_site_from_the_fermi_level_eV": {"Ru": -1.64}, "moments_muB": {"free_adsorbate": 1.0, "clean_slab": 0.0, "slab_with_the_adsorbate": 0.56, "of_which_on_the_adsorbate_by_hirshfeld": 1.04, "largest_on_an_atom_of_the_slab": {"Ru": -0.1}}, "vibrations": {"about": "Harmonic and unscaled. The slab is fixed but for atoms bonded to the adsorbate (unless 6.5 or more times as heavy as their partner), so some modes are partly the slab's. The zero-point change is with all of it fixed. The adsorbed list has only modes with over 12% of their kinetic energy on the adsorbate, so it may lack the W–O stretching against the surface, in which mostly the slab's lighter atom moves. Modes against the surface are rough, and those under 100 cm⁻¹ aren't listed.", "free_per_cm": [420, 410, 390, 362, 335, 188, 169, 166, 143, 108], "adsorbed_per_cm": [368, 322, 286, 264, 256, 244, 242, 210, 204, 189, 184, 180, 175, 168, 165, 157, 140, 113, 111], "change_of_zero_point_energy_on_adsorption_eV": 0.03}, "other_relaxed_structures": [{"binding": "It is split into Cl4W (bonded to the surface's O and Ru) and Cl (bonded to the surface's Ru). Within the adsorbate 1 W–Cl bond opened. Within the slab 2 Ru–O bonds opened.", "energy_from_the_same_zero_eV": -3.61}], "structure": {"about": "In Å, from the slab's nearest atom, with z along the outward normal.", "cell_ang": [[10.788, 0.0, 0.0], [-5.394, 9.343, 0.0], [0.0, 0.0, 28.0]], "adsorbate": ["W -0.01 1.37 1.47", "Cl -0.01 2.39 3.53", "Cl -2.42 1.47 1.20", "Cl 2.41 1.46 1.20", "Cl 0.00 3.86 0.91", "Cl -0.02 -0.61 2.67"], "nearest_atoms_of_the_slab": ["O 0.00 0.00 0.00", "Ru -2.69 1.56 -1.23", "Ru 2.67 1.56 -1.24", "Ru 1.29 3.91 -1.19", "Ru -1.30 3.91 -1.19", "Ru -0.01 1.61 -1.22", "O 2.78 4.73 -0.09", "O -2.78 4.73 -0.08", "Ru -0.01 6.28 -1.29", "Ru 1.43 -0.83 -1.23", "Ru -1.44 -0.82 -1.23", "O -5.40 0.00 -0.08", "Ru 3.96 -0.81 -1.21", "Ru -3.97 -0.81 -1.21", "Ru -4.14 3.87 -1.21", "Ru 4.14 3.86 -1.21", "Ru -5.40 1.66 -1.20"]}}, "as_the_other_functionals_relaxed_it": {"rev-vdW-DF2": {"lattice_longer_by_percent": 0.5, "bond_from_its_W_to_O_ang": 2.0}, "vdW-DF2": {"lattice_longer_by_percent": 3.6, "bond_from_its_W_to_O_ang": 2.04}}, "orbital_levels_from_the_vacuum_eV": {"about": "An empty level within 1.2 eV of the vacuum is left out.", "r²SCAN+rVV10": {"free_adsorbate": {"highest_filled": -5.87, "lowest_empty": -5.34}}}, "runs_below": "They are those on the slab with its adsorbate, and any that ran out of memory. The references' had like inputs, and are left out with their warnings. The first steps were stopped after six on purpose, which the DFT code can call a failure.", "run_times": ["relaxations with a learned potential, and not DFT (74 atoms): 20 s on one shared H100.", "search for poses with the learned potential PET-MAD-S 1.6.0 and D3 (74 atoms): 880 s on 16 vCPUs (AMD EPYC).", "r²SCAN+rVV10 first steps from several poses in the DFT code, 3 runs (74 atoms): 2,958 to 6,310 s each on 8 vCPUs (Intel Xeon).", "r²SCAN+rVV10 relaxation, 4 runs (74 atoms): 667 to 1,091 s each on 8 vCPUs (AMD EPYC, Intel Xeon).", "run in the DFT code that needed more memory, 2 runs: 446 to 734 s each on 8 vCPUs (AMD EPYC, Intel Xeon).", "r²SCAN+rVV10 forces at displaced structures, for vibrations, in the DFT code (74 atoms): 6,696 s on 16 vCPUs (AMD EPYC).", "run in the DFT code that needed more memory: 1,774 s on 16 vCPUs (Intel Xeon).", "r²SCAN+rVV10 single point (74 atoms): 2,366 s on 32 vCPUs (Intel Xeon).", "r²SCAN+rVV10 single point (74 atoms): 1,270 s on 16 vCPUs (AMD EPYC).", "rev-vdW-DF2 relaxation (74 atoms): 739 s on 8 vCPUs (AMD EPYC).", "rev-vdW-DF2 single point (74 atoms): 1,531 s on 16 vCPUs (Intel Xeon).", "vdW-DF2 relaxation (74 atoms): 662 s on 16 vCPUs (Intel Xeon).", "vdW-DF2 single point (74 atoms): 420 s on 16 vCPUs (Intel Xeon)."]}